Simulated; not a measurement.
{"formula": "BaCu2Se2", "space_group": "Pnma", "property": "self-trapping of a carrier as a small polaron", "of": {"carrier": "electron"}, "method": {"name": "r²SCAN supercell at one k-point, searched from several distortions in PBEsol, with the carrier's self-interaction avoided by taking its energy from an orbital of the distorted, neutral cell and its forces from a run with a twentieth of it", "program": "VASP 6.6.1, with our DFT code for the permittivities", "known_error": "In 34 cases in oxides and halides, of which only three were free holes, it agreed with measurement on whether a carrier traps itself."}, "notes": ["A starting distortion around a single atom was calculated for Ba and Cu, and for no other element.", "Only a few of the crystal's bonds and sites were distorted, so a trap elsewhere isn't ruled out.", "The remaining notes are on the crystal's structure and ground state.", "r²SCAN puts Cu's and Ag's filled d levels too high, so such a compound's gap is typically 0.6 to 1.1 eV too narrow, and can close."], "values": {"trapping_energy_eV": 0.0}, "structure": {"cell": {"a": 9.576, "b": 4.198, "c": 10.783}, "sites": [["Ba", "4c", 0.2414, 0.25, 0.1772], ["Cu", "4c", 0.0555, 0.25, 0.8885], ["Cu", "4c", 0.0783, 0.25, 0.4572], ["Se", "4c", 0.341, 0.25, 0.4608], ["Se", "4c", 0.4788, 0.25, 0.8309]], "relaxed_in": "r²SCAN", "starting_structure": "a measured one from the Crystallography Open Database"}, "ground_state": {"method": "r²SCAN", "program": "our DFT code", "energy_above_hull_meV_per_atom": 1, "magnetic_order": "none"}, "notes_on_the_results": {"notes": ["The supercell has 60 atoms, and its images lie 9.6 Å apart. In that cell, at one mean-value k-point, away from Γ, VASP relaxed four starting distortions with PBEsol, in which none bound the electron, and then the likeliest of them with r²SCAN. In r²SCAN, at that k-point, the undistorted cell's lowest empty orbital is 37% on Ba, 35% on Cu and 28% on Se, counting only what lies within spheres about the atoms, which would miss much of it if it is s-like.", "No self-trapped electron was found. From the likeliest starting structure it spread too far to count as localised in both functionals, even when the forces that it exerts on the atoms were artificially increased. So the trapping energy is given as 0. A large polaron, wider than the cell, isn't ruled out.", "The remaining notes are on the crystal's structure and ground state.", "An estimate puts this formula's other structure higher. It rests on a stored DFT result in our DFT code's r²SCAN+D3, shifted by a fit to the scale of our DFT code's r²SCAN. Only the shift depends on a structure that a learned potential relaxed."]}, "run_times": {"this_property": ["Our DFT code, r²SCAN single point (20 atoms, 24 k-points): 17 s on 4 vCPUs (AMD EPYC).", "Our DFT code, r²SCAN DFPT Γ-point phonons, permittivity and Born charges with their ground state (20 atoms, 60 k-points, 220-point k-mesh for the density and further k-points of its own for the field's response): 11 min on 16 vCPUs (AMD EPYC)."]}}